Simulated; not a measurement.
{"formula": "CsSrLaBr6", "space_group": "P-31c", "property": "electric field gradients and quadrupole couplings", "method": {"name": "r²SCAN+rVV10", "program": "dft", "known_error": "In our tests on 74 crystals, 83 quadrupole couplings of various elements lay typically 10% from the measured ones, and within 25% four times in five, though small ones can be far off."}, "notes": ["The gradients are for atoms at rest. Vzz is the tensor's principal value of largest size. A coupling is the size of eQVzz/h, for the isotope's tabulated quadrupole moment Q (Stone, IAEA, INDC(NDS)-0833, 2021).", "The remaining notes are on the crystal's structure and ground state.", "The gap of a halide in r²SCAN+rVV10 is typically 25 to 35% too narrow, by our tests."], "caution": "Some of these results are doubtful; see the notes after them.", "values": {"sites": {"Cs": {"Vzz_1e21_V_per_m2": 1.77, "asymmetry": 0.0, "isotope": "133Cs", "quadrupole_coupling_size_MHz": 0.147, "highest_NQR_line_MHz": 0.031}, "Sr": {"Vzz_1e21_V_per_m2": 0.21, "asymmetry": 0.0, "isotope": "87Sr", "quadrupole_coupling_size_MHz": 1.52, "highest_NQR_line_MHz": 0.254}, "La": {"Vzz_1e21_V_per_m2": -1.02, "asymmetry": 0.0, "isotope": "139La", "quadrupole_coupling_size_MHz": 5.08, "highest_NQR_line_MHz": 1.09}, "Br": {"Vzz_1e21_V_per_m2": -4.44, "asymmetry": 0.85, "Vzz_axis": "at 84° to its shortest bond (to La)", "isotope": "79Br", "quadrupole_coupling_size_MHz": 33.2, "highest_NQR_line_MHz": 18.5}}}, "structure": {"cell": {"a": 7.881, "c": 14.411}, "sites": [["Cs", "2b", 0, 0, 0], ["Sr", "2c", "1/3", "2/3", 0.25], ["La", "2d", "2/3", "1/3", 0.25], ["Br", "12i", 0.0085, 0.389, 0.6309]], "relaxed_in": "r²SCAN+rVV10", "starting_structure": "a calculated one from the Alexandria database"}, "ground_state": {"method": "r²SCAN+rVV10", "program": "dft", "energy_above_hull_meV_per_atom": 79, "magnetic_order": "none"}, "notes_on_the_results": {"notes": ["By Löwdin's projections, Br's p orbital along the axis of Vzz holds 1.85 electrons, and the two across it 1.78 each on average. These counts move charge from anions to cations, so they compare only between sites with like neighbours, and to about 0.03 electron. In our tests an imbalance of under 0.2 electron followed the gradient poorly.", "Where the asymmetry is near 1, Vzz's sign and axis say little."]}, "run_times": {"this_property": ["r²SCAN+rVV10 single point with electric field gradients (18 atoms, 75 k-points): 17 s on 16 vCPUs (Intel Xeon).", "r²SCAN+rVV10 single point (18 atoms, 75 k-points): 22 s on 16 vCPUs (Intel Xeon).", "Together these used 10 vCPU-minutes."]}}